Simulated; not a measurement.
{"formula": "ZrRh3", "space_group": "Pm-3m", "property": "surface energy and work function", "of": {"face": "(1 1 0)", "termination": "half a plane of Rh, with ZrRh at 1.39 Å beneath it as cut"}, "method": {"name": "r²SCAN on a slab", "program": "dft", "known_error": "In our r²SCAN tests, work functions were 0.2 eV too low on average and up to 0.7 (37 faces of 16 crystals), and five elements' mean surface energies within 21% of measurement; compounds' are untested."}, "notes": ["The surface stress is rough: in our test on one face of a metal, it went from 0.8 to 1.9 N/m with the mesh and the thickness.", "The cut leaves half of one plane on each side, and a face that ends in a whole plane can have very different values.", "The cut breaks 27.5 Rh–Rh (2.78 Å) and 27.5 Zr–Rh (2.78 Å) bonds per nm², for the two new faces together.", "The slab is bare and stoichiometric. A learned potential (PET-OMat) chose its cut and starting positions, from which r²SCAN relaxed it. A reconstruction may have been missed, and no other thickness was tried."], "values": {"surface_energy_J_per_m2": 2.45, "work_function_eV": 4.19, "tensile_surface_stress_averaged_over_directions_N_per_m": 1.8, "outer_atoms_move_out_from_slab_middle_A": {"Rh": -0.17}}, "structure": {"cell": {"a": 3.93}, "sites": [["Zr", "1a", 0, 0, 0], ["Rh", "3c", 0, 0.5, 0.5]], "relaxed_in": "r²SCAN", "starting_structure": "a measured one from the Crystallography Open Database", "slab": {"atoms": 48, "thickness_A": 16.7, "surface_cell": {"a": 5.56, "b": 7.86, "gamma": 90.0}}}, "ground_state": {"method": "r²SCAN", "program": "dft", "energy_above_hull_meV_per_atom": 0, "magnetic_order": "none"}, "notes_on_the_results": {"notes": ["Another cut of this face gives 2.44 J/m², as the mean of its two sides."]}, "run_times": {"this_property": ["The learned potential PET-OMat, first guess at the structure, which DFT may not use (4 atoms): 8 s on 4 vCPUs (AMD EPYC).", "The learned potential PET-OMat, screening and relaxations of candidate slabs, 3 runs (at most 112 atoms): from 29 s (1 face) to 73 s (8 faces) on 16 vCPUs (AMD EPYC), summing to 2.4 min.", "r²SCAN relaxation in a fixed cell, 4 runs (cell with vacuum): from 15 s (28 atoms, 49 k-points, 4 steps) to 67 s (48 atoms, 35 k-points, 5 steps) on 16 vCPUs (AMD EPYC), summing to 2.1 min.", "r²SCAN single point, 3 runs (cell with vacuum): from 19 s (28 atoms, 100 k-points) to 71 s (48 atoms, 70 k-points) on 16 vCPUs (AMD EPYC), summing to 2.3 min.", "r²SCAN single point, 5 runs: from 13 s (4 atoms, 3,332 k-points) to 53 s (16 atoms, 196 k-points, cell with vacuum) on 4 vCPUs (AMD EPYC), summing to 2.8 min.", "Together these used 2.0 vCPU-hours.", "These runs were for 4 cuts of its faces together."]}}